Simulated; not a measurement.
{"material": "La₀.₅Y₀.₅ScO₃/La₀.₅Y₀.₅Al₀.₇₅Lu₀.₂₅O₃ on SrTiO₃(001)", "family": "junctions of perovskite oxides", "design": {"substrate": "SrTiO3", "face": "001", "first": "La0.5Y0.5ScO3", "second": "La0.5Y0.5Al0.75Lu0.25O3"}, "junction": "La₀.₅Y₀.₅ScO₃/La₀.₅Y₀.₅Al₀.₇₅Lu₀.₂₅O₃ on SrTiO₃(001)", "structure": "perovskite", "substrate": "SrTiO₃", "face": "(001)", "method": {"program": "dft", "version": "0.2.0 for most permittivities and relaxations of superlattices for the spin–orbit shift of a valence edge with Lu 4f", "settings": "PAW at 520 eV. Each layer is relaxed in r²SCAN as a strained bulk crystal. Its band edges are those of a dielectric-dependent hybrid, which is PBE0 with its share of exact exchange set once to the inverse of the layer's electronic permittivity in r²SCAN. r²SCAN adds the shifts from a finer k-mesh and from spin–orbit coupling. The potentials at the atoms of an r²SCAN superlattice line up the two layers, whose middles are held while the interfaces relax, and the barriers are the mean of its two interfaces'. Its mesh is 2×2×2 wherever r²SCAN's shifts on that are within 0.02 eV of those on the hybrids' usual mesh."}, "check_against_measurements": {"summary": "The barrier for holes was compared with five measured junctions (Schafranek et al., 2011; Treske et al., 2015; Baniecki et al., 2017; Kim et al., 2019; Hoffmann et al., 2026), which are too few for a verdict. Two of the five are photoemission values that their authors think 0.3 and 0.4 eV too small, and two more junctions were left out since laboratories disagree. Its mean error was 0.58 eV in a value, more than the measured values' mean size of 0.34 eV, and 0.43 eV in a change between two junctions, which beats predicting no change (0.73 eV) only through one of the five. Two barriers calculated as 1.1 eV were measured as 0.16 and 0.30 eV, and one calculated as −0.54 eV as 0.15 eV. HSE06, which hadn't been chosen beforehand, did better on the same five, with 0.37 eV in a value and 0.16 eV in a change. The barrier for electrons did worse than predicting no change, with a mean error of 1.2 eV on six junctions, whose values were derived from valence offsets and gaps, or from tunnelling fits that their authors call underestimates (Kim et al., 2017 and 2019; Cho et al., 2021). Alloys and the gaps are unchecked.", "properties": {"barrier for holes": {"bar": "missed, with too few cases, an error in a change of 0.43 eV, against a bar of 0.35 and 0.73 for predicting no change, and an error in a value of 0.58 eV, against a bar of 0.17", "least_change_taken_as_resolved": "0.75 eV"}}, "failed": {"barrier for electrons": "an error in a change of 0.83 eV, against a bar of 0.13 and 0.27 for predicting no change"}}, "warnings": "An alloy is one small ordered cell, the interfaces are undoped, and the atoms don't vibrate. Whether a layer could be grown, or would relax its strain, separate or take another structure, is untested. Each bulk layer keeps a centre of inversion, so a ferroelectric is calculated unpolarised. The superlattice's free planes can polarise. In five junctions with a titanate, barring their moves in the plane changed the r²SCAN line-up by up to 0.05 eV. Relaxed in the DFT code's r²SCAN, eleven alloys' lattice constants lay from 0.1% below to 0.8% above the interpolated ones, so an alloy's strains can be out by that much. Two B cations in equal amounts are in rock-salt order, whose gap may be far from a random alloy's. The layers share an AO plane at one interface and a BO₂ plane at the other, and the barriers are the mean of the two. Those planes leave no charge even where the cations' valences differ, so any electron gas is left out.", "definitions": "The barrier for electrons is the second layer's conduction edge less the first's, and that for holes is the first's valence edge less the second's. Of the four methods, the last is the result. The substrate only sets the lattice in the plane. Strain is positive under tension, against a lattice that in an alloy is interpolated linearly between calculated ones.", "barriers_from_the_first_layer_into_the_second_eV": {"r²SCAN": {"electrons": 0.585, "holes": -0.211}, "HSE06": {"electrons": 0.477, "holes": -0.01}, "dielectric-dependent hybrid": {"electrons": 0.569, "holes": 0.094}, "that hybrid with spin–orbit coupling": {"electrons": 0.569, "holes": 0.083}}, "calculated_alignment": "between straddling and staggered, as one barrier is under 0.1 eV", "layers": [{"material": "La₀.₅Y₀.₅ScO₃", "is_an_ordered_model_of_an_alloy": true, "strains_along_the_cell_vectors_in_the_plane_percent": [-2.28, -2.28], "principal_strains_in_the_plane_percent": [-2.28, -2.28], "strain_along_the_growth_percent": 2.45, "mean_bonds_A": {"Sc–O": 2.086}, "mean_B_O_B_angles_degrees": {"in the plane": 143.7, "across the plane": 145.1}, "electronic_permittivity_r2scan": 4.5, "share_of_exact_exchange": 0.222, "orbitals_of_the_edges_r2scan": {"valence": {"O 2p": 0.953, "La 5p": 0.012, "La 5d": 0.013, "Y 4d": 0.013}, "conduction": {"O 2p": 0.041, "Sc 3d": 0.682, "La 5d": 0.116, "La 4f": 0.143, "Y 4d": 0.017}}, "gap_eV": {"r²SCAN": 4.606, "HSE06": 5.904, "dielectric-dependent hybrid": 6.369, "that hybrid with spin–orbit coupling": 6.366}, "structure_before_relaxing_A": {"symbols": ["O", "O", "O", "O", "O", "O", "O", "O", "O", "O", "O", "O", "Sc", "Sc", "Sc", "Sc", "La", "Y", "La", "Y"], "cell": [[5.524, 0.0, 0.0], [0.0, 5.524, 0.0], [0.0, 0.0, 8.106505]], "positions": [[1.2429, 1.5191, -0.202651], [4.0049, 1.2429, 0.202651], [1.5191, 4.2811, -0.202651], [4.2811, 4.0049, 0.202651], [0.276216, 0.0, 2.026626], [2.485784, 2.762, 2.026626], [1.2429, 1.5191, 4.255904], [4.0049, 1.2429, 3.850601], [1.5191, 4.2811, 4.255904], [4.2811, 4.0049, 3.850601], [-0.276216, 0.0, 6.079879], [3.038216, 2.762, 6.079879], [0.0, 0.0, 0.0], [2.762, 2.762, 0.0], [0.0, 0.0, 4.053253], [2.762, 2.762, 4.053253], [2.762, 0.0, 2.026626], [0.0, 2.762, 2.026626], [2.762, 0.0, 6.079879], [0.0, 2.762, 6.079879]]}, "structure_after_relaxing_A": {"symbols": ["O", "O", "O", "O", "O", "O", "O", "O", "O", "O", "O", "O", "Sc", "Sc", "Sc", "Sc", "La", "Y", "La", "Y"], "cell": [[5.524, 0.0, 0.0], [0.0, 5.524, 0.0], [0.0, 0.0, 8.191244]], "positions": [[1.080465, 1.686307, 7.646331], [3.872689, 1.1142, 0.448988], [1.651311, 4.4098, 7.742255], [4.443535, 3.837693, 0.544913], [0.519172, 0.286099, 2.047811], [2.080439, 2.890393, 2.047811], [1.080465, 1.686307, 4.640535], [3.872689, 1.1142, 3.646633], [1.651311, 4.4098, 4.54461], [4.443535, 3.837693, 3.550709], [5.004828, -0.286099, 6.143433], [3.443561, 2.633607, 6.143433], [0.0, -0.0, -0.0], [2.762, 2.762, -0.0], [0.0, -0.0, 4.095622], [2.762, 2.762, 4.095622], [2.821153, -0.246519, 2.047811], [-0.108766, 2.486985, 2.047811], [2.702847, 0.246519, 6.143433], [0.108766, 3.037015, 6.143433]]}}, {"material": "La₀.₅Y₀.₅Al₀.₇₅Lu₀.₂₅O₃", "is_an_ordered_model_of_an_alloy": true, "strains_along_the_cell_vectors_in_the_plane_percent": [1.64, 1.64], "principal_strains_in_the_plane_percent": [1.64, 1.64], "strain_along_the_growth_percent": -0.45, "mean_bonds_A": {"Al–O": 1.95, "Lu–O": 2.154}, "warning": "The check against measurements took every spin–orbit shift from r²SCAN, so it doesn't test this layer's valence edge's, which is the hybrid's own.", "spin_orbit_shift_of_the_valence_edge": {"method": "the dielectric-dependent hybrid, in the DFT code's", "k_mesh": [2, 2, 2], "eV": 0.018}, "mean_B_O_B_angles_degrees": {"in the plane": 152.5, "across the plane": 150.7}, "electronic_permittivity_r2scan": 4.17, "share_of_exact_exchange": 0.24, "orbitals_of_the_edges_r2scan": {"valence": {"O 2p": 0.787, "Lu 4f": 0.191}, "conduction": {"O 2s": 0.019, "O 2p": 0.044, "Al 3p": 0.006, "Lu 5d": 0.096, "La 5d": 0.265, "La 4f": 0.46, "Y 4d": 0.104}}, "gap_eV": {"r²SCAN": 4.98, "HSE06": 6.371, "dielectric-dependent hybrid": 7.032, "that hybrid with spin–orbit coupling": 7.019}, "structure_before_relaxing_A": {"symbols": ["O", "O", "O", "O", "O", "O", "O", "O", "O", "O", "O", "O", "Al", "Al", "Al", "Lu", "La", "Y", "La", "Y"], "cell": [[5.524, 0.0, 0.0], [0.0, 5.524, 0.0], [0.0, 0.0, 7.611459]], "positions": [[1.2429, 1.5191, -0.190293], [4.0049, 1.2429, 0.190293], [1.5191, 4.2811, -0.190293], [4.2811, 4.0049, 0.190293], [0.276191, 0.0, 1.902865], [2.485809, 2.762, 1.902865], [1.2429, 1.5191, 3.996022], [4.0049, 1.2429, 3.615437], [1.5191, 4.2811, 3.996022], [4.2811, 4.0049, 3.615437], [-0.276191, 0.0, 5.708594], [3.038191, 2.762, 5.708594], [0.0, 0.0, 0.0], [2.762, 2.762, 0.0], [0.0, 0.0, 3.805729], [2.762, 2.762, 3.805729], [2.762, 0.0, 1.902865], [0.0, 2.762, 1.902865], [2.762, 0.0, 5.708594], [0.0, 2.762, 5.708594]]}, "structure_after_relaxing_A": {"symbols": ["O", "O", "O", "O", "O", "O", "O", "O", "O", "O", "O", "O", "Al", "Al", "Al", "Lu", "La", "Y", "La", "Y"], "cell": [[5.524, 0.0, 0.0], [0.0, 5.524, 0.0], [0.028249, -0.032845, 7.651537]], "positions": [[1.209012, 1.542115, 7.281902], [4.018266, 1.234367, 0.31469], [1.533984, 4.256788, 7.336846], [4.343238, 3.94904, 0.369634], [0.421762, 0.204039, 1.860817], [2.239534, 2.787724, 1.75353], [0.972944, 1.597517, 4.206757], [3.986791, 0.992777, 3.534594], [1.565459, 4.498378, 4.116942], [4.579305, 3.893638, 3.444779], [5.130487, -0.236884, 5.79072], [3.312715, 2.703431, 5.898007], [0.0, -0.0, -0.0], [2.762, 2.762, -0.0], [0.014125, -0.016422, 3.825768], [2.776125, 2.745578, 3.825768], [2.806074, -0.182034, 1.852237], [-0.020659, 2.478157, 1.835555], [2.746175, 0.149189, 5.7993], [0.048908, 3.012998, 5.815982]]}}], "superlattice": {"thicknesses_A": {"La₀.₅Y₀.₅Al₀.₇₅Lu₀.₂₅O₃": 21.0, "La₀.₅Y₀.₅ScO₃": 26.6}, "atoms_held": [1, 3, 6, 8, 11, 14, 17, 20, 23, 26, 29, 31, 34, 36, 39, 42, 45, 48, 51, 53, 56, 59, 63, 66, 70, 73, 76, 79, 82, 85, 89, 92, 95, 98, 102, 105, 108, 111, 115, 118], "structure_before_relaxing_A": {"symbols": ["O", "O", "O", "O", "O", "O", "O", "O", "O", "O", "O", "O", "O", "O", "O", "O", "O", "O", "O", "O", "O", "O", "O", "O", "O", "O", "O", "O", "O", "O", "O", "O", "O", "Al", "Al", "Al", "Al", "Al", "Al", "Al", "Al", "Lu", "Lu", "Lu", "La", "La", "La", "Y", "Y", "Y", "La", "La", "Y", "Y", "Y", "O", "O", "O", "O", "O", "O", "O", "O", "O", "O", "O", "O", "O", "O", "O", "O", "O", "O", "O", "O", "O", "O", "O", "O", "O", "O", "O", "O", "O", "O", "O", "O", "O", "O", "O", "O", "O", "O", "O", "Sc", "Sc", "Sc", "Sc", "Sc", "Sc", "Sc", "Sc", "Sc", "Sc", "Sc", "Sc", "Sc", "La", "La", "La", "Y", "Y", "Y", "La", "La", "La", "La", "Y", "Y", "Y"], "cell": [[5.524, 0.0, 0.0], [0.0, 5.524, 0.0], [0.077685, -0.090324, 47.66327]], "positions": [[1.258448, 1.484636, 47.293635], [1.209012, 1.542115, 7.281902], [1.237261, 1.50927, 14.933439], [4.046515, 1.201522, 7.966227], [4.074764, 1.168677, 15.617764], [1.58342, 4.199309, 47.348579], [1.533984, 4.256788, 7.336846], [1.562233, 4.223943, 14.988383], [4.371487, 3.916195, 8.021171], [4.399736, 3.88335, 15.672708], [0.421762, 0.204039, 1.860817], [0.450011, 0.171194, 9.512354], [0.47826, 0.138349, 17.163891], [2.239534, 2.787724, 1.75353], [2.267783, 2.754879, 9.405067], [2.296032, 2.722034, 17.056604], [0.972944, 1.597517, 4.206757], [1.001193, 1.564672, 11.858294], [1.029442, 1.531827, 19.509831], [3.986791, 0.992777, 3.534594], [4.01504, 0.959932, 11.186131], [4.043289, 0.927087, 18.837668], [1.565459, 4.498378, 4.116942], [1.593708, 4.465533, 11.768479], [1.621957, 4.432688, 19.420016], [4.579305, 3.893638, 3.444779], [4.607554, 3.860793, 11.096316], [4.635803, 3.827948, 18.747853], [5.130487, 5.287116, 5.79072], [5.158736, 5.254271, 13.442257], [3.312715, 2.703431, 5.898007], [3.340964, 2.670586, 13.549544], [3.369213, 2.637741, 21.201081], [-0.0, -0.0, 0.0], [0.028249, 5.491155, 7.651537], [0.056498, 5.45831, 15.303074], [2.790249, 2.729155, 7.651537], [2.818498, 2.69631, 15.303074], [0.014125, 5.507578, 3.825768], [0.042374, 5.474733, 11.477305], [0.070623, 5.441888, 19.128842], [2.776125, 2.745578, 3.825768], [2.804374, 2.712733, 11.477305], [2.832623, 2.679888, 19.128842], [2.806074, 5.341966, 1.852237], [2.834323, 5.309121, 9.503774], [2.862572, 5.276276, 17.155311], [5.503341, 2.478157, 1.835555], [5.53159, 2.445312, 9.487092], [0.035839, 2.412467, 17.138629], [2.746175, 0.149189, 5.7993], [2.774424, 0.116344, 13.450837], [0.048908, 3.012998, 5.815982], [0.077157, 2.980153, 13.467519], [0.105406, 2.947308, 21.119056], [1.15815, 1.595983, 22.544625], [1.15815, 1.595983, 30.735869], [1.15815, 1.595983, 38.927113], [3.950374, 1.023876, 23.538526], [3.950374, 1.023876, 31.72977], [3.950374, 1.023876, 39.921014], [3.872689, 1.1142, 0.448988], [1.728996, 4.319476, 22.640549], [1.728996, 4.319476, 30.831793], [1.728996, 4.319476, 39.023037], [4.52122, 3.747369, 23.634451], [4.52122, 3.747369, 31.825695], [4.52122, 3.747369, 40.016939], [4.443535, 3.837693, 0.544913], [0.596857, 0.195775, 25.137349], [0.596857, 0.195775, 33.328593], [0.596857, 0.195775, 41.519837], [2.158124, 2.800069, 25.137349], [2.158124, 2.800069, 33.328593], [2.158124, 2.800069, 41.519837], [1.15815, 1.595983, 27.730073], [1.15815, 1.595983, 35.921317], [1.15815, 1.595983, 44.112561], [3.950374, 1.023876, 26.736171], [3.950374, 1.023876, 34.927415], [3.950374, 1.023876, 43.118659], [1.728996, 4.319476, 27.634148], [1.728996, 4.319476, 35.825392], [1.728996, 4.319476, 44.016636], [4.52122, 3.747369, 26.640247], [4.52122, 3.747369, 34.831491], [4.52122, 3.747369, 43.022735], [5.082513, 5.147577, 21.041727], [5.082513, 5.147577, 29.232971], [5.082513, 5.147577, 37.424215], [5.082513, 5.147577, 45.615459], [3.521246, 2.543283, 29.232971], [3.521246, 2.543283, 37.424215], [3.521246, 2.543283, 45.615459], [0.077685, 5.433676, 23.089538], [0.077685, 5.433676, 31.280782], [0.077685, 5.433676, 39.472026], [2.839685, 2.671676, 23.089538], [2.839685, 2.671676, 31.280782], [2.839685, 2.671676, 39.472026], [2.762, 2.762, 0.0], [0.077685, 5.433676, 27.18516], [0.077685, 5.433676, 35.376404], [0.077685, 5.433676, 43.567648], [2.839685, 2.671676, 27.18516], [2.839685, 2.671676, 35.376404], [2.839685, 2.671676, 43.567648], [2.898838, 5.187157, 25.137349], [2.898838, 5.187157, 33.328593], [2.898838, 5.187157, 41.519837], [5.492919, 2.396661, 25.137349], [5.492919, 2.396661, 33.328593], [5.492919, 2.396661, 41.519837], [2.780532, 0.156195, 21.041727], [2.780532, 0.156195, 29.232971], [2.780532, 0.156195, 37.424215], [2.780532, 0.156195, 45.615459], [0.186451, 2.946691, 29.232971], [0.186451, 2.946691, 37.424215], [0.186451, 2.946691, 45.615459]]}, "structure_after_relaxing_A": {"symbols": ["O", "O", "O", "O", "O", "O", "O", "O", "O", "O", "O", "O", "O", "O", "O", "O", "O", "O", "O", "O", "O", "O", "O", "O", "O", "O", "O", "O", "O", "O", "O", "O", "O", "Al", "Al", "Al", "Al", "Al", "Al", "Al", "Al", "Lu", "Lu", "Lu", "La", "La", "La", "Y", "Y", "Y", "La", "La", "Y", "Y", "Y", "O", "O", "O", "O", "O", "O", "O", "O", "O", "O", "O", "O", "O", "O", "O", "O", "O", "O", "O", "O", "O", "O", "O", "O", "O", "O", "O", "O", "O", "O", "O", "O", "O", "O", "O", "O", "O", "O", "O", "Sc", "Sc", "Sc", "Sc", "Sc", "Sc", "Sc", "Sc", "Sc", "Sc", "Sc", "Sc", "Sc", "La", "La", "La", "Y", "Y", "Y", "La", "La", "La", "La", "Y", "Y", "Y"], "cell": [[5.524, 0.0, 0.0], [0.0, 5.524, 0.0], [0.077685, -0.090324, 47.66327]], "positions": [[1.171797, 1.464396, 47.148812], [1.209012, 1.542115, 7.281902], [1.240916, 1.50792, 14.933242], [4.046515, 1.201522, 7.966227], [4.081395, 1.163356, 15.608137], [1.620124, 4.302972, 47.188172], [1.533984, 4.256788, 7.336846], [1.563589, 4.219117, 14.979886], [4.371487, 3.916195, 8.021171], [4.405342, 3.879148, 15.656158], [0.489134, 0.201942, 1.827255], [0.450011, 0.171194, 9.512354], [0.500397, 0.127094, 17.151496], [2.172779, 2.821515, 1.79015], [2.267783, 2.754879, 9.405067], [2.302325, 2.727583, 17.053318], [0.985865, 1.580355, 4.221615], [1.001193, 1.564672, 11.858294], [1.067298, 1.506405, 19.501754], [4.01524, 1.002247, 3.478533], [4.01504, 0.959932, 11.186131], [4.071151, 0.944965, 18.772942], [1.561611, 4.481148, 4.145135], [1.593708, 4.465533, 11.768479], [1.607744, 4.40367, 19.460919], [4.576449, 3.898232, 3.413471], [4.607554, 3.860793, 11.096316], [4.646353, 3.825583, 18.681961], [5.120528, 5.28408, 5.786381], [5.158736, 5.254271, 13.442257], [3.320966, 2.698389, 5.898571], [3.340964, 2.670586, 13.549544], [3.502582, 2.572038, 21.182594], [0.020442, -0.022403, -0.096725], [0.028249, 5.491155, 7.651537], [0.061666, 5.44989, 15.295875], [2.790249, 2.729155, 7.651537], [2.822073, 2.696731, 15.299719], [0.03064, 5.497851, 3.811346], [0.042374, 5.474733, 11.477305], [0.063369, 5.433367, 19.104112], [2.781191, 2.738132, 3.830103], [2.804374, 2.712733, 11.477305], [2.86967, 2.688122, 19.12249], [2.830391, 5.313619, 1.821573], [2.834323, 5.309121, 9.503774], [2.870937, 5.276052, 17.140846], [5.508083, 2.435928, 1.836514], [5.53159, 2.445312, 9.487092], [0.044233, 2.401462, 17.110107], [2.74644, 0.145872, 5.800568], [2.774424, 0.116344, 13.450837], [0.060043, 3.01374, 5.81648], [0.077157, 2.980153, 13.467519], [0.148343, 2.971599, 21.029738], [1.13212, 1.614149, 22.55631], [1.15815, 1.595983, 30.735869], [1.15989, 1.593531, 38.920399], [3.925561, 1.030745, 23.576785], [3.950374, 1.023876, 31.72977], [3.951365, 1.030443, 39.923928], [4.042511, 1.103098, 0.246614], [1.705883, 4.332729, 22.685322], [1.728996, 4.319476, 30.831793], [1.726312, 4.321604, 39.023036], [4.488115, 3.775244, 23.677331], [4.52122, 3.747369, 31.825695], [4.516616, 3.751695, 40.017664], [4.498849, 3.911632, 0.314834], [0.58328, 0.211569, 25.155971], [0.596857, 0.195775, 33.328593], [0.58858, 0.203808, 41.526886], [2.131327, 2.807467, 25.180486], [2.158124, 2.800069, 33.328593], [2.145552, 2.796928, 41.506302], [1.151867, 1.600524, 27.750301], [1.15815, 1.595983, 35.921317], [1.136092, 1.611688, 44.126056], [3.94537, 1.039107, 26.756993], [3.950374, 1.023876, 34.927415], [3.932451, 1.017004, 43.128146], [1.717921, 4.327714, 27.651664], [1.728996, 4.319476, 35.825392], [1.729805, 4.334737, 43.984438], [4.507264, 3.759503, 26.668303], [4.52122, 3.747369, 34.831491], [4.502584, 3.761158, 43.022425], [5.100188, 5.186222, 21.030789], [5.076545, 5.153849, 29.244225], [5.082513, 5.147577, 37.424215], [5.132273, 5.180641, 45.668317], [3.517172, 2.549084, 29.245309], [3.521246, 2.543283, 37.424215], [3.489953, 2.570218, 45.544616], [0.058532, 5.452451, 23.10715], [0.077685, 5.433676, 31.280782], [0.07598, 5.437148, 39.474677], [2.800499, 2.678316, 23.162019], [2.839685, 2.671676, 31.280782], [2.836587, 2.673012, 39.467108], [2.807307, 2.753192, -0.145739], [0.069836, 5.444069, 27.201822], [0.077685, 5.433676, 35.376404], [0.074126, 5.441069, 43.580776], [2.827898, 2.67998, 27.211497], [2.839685, 2.671676, 35.376404], [2.810448, 2.667833, 43.536704], [2.882778, 5.197054, 25.17307], [2.898838, 5.187157, 33.328593], [2.893052, 5.188892, 41.516852], [5.466662, 2.408589, 25.163948], [5.492919, 2.396661, 33.328593], [5.478958, 2.402304, 41.526337], [2.774963, 0.144637, 21.107929], [2.777629, 0.161217, 29.244017], [2.780532, 0.156195, 37.424215], [2.793089, 0.120935, 45.586581], [0.180267, 2.953893, 29.24549], [0.186451, 2.946691, 37.424215], [0.164611, 2.94274, 45.675659]]}}, "run_times": ["r²SCAN relaxation of a strained layer in the DFT code, 4 runs (20 atoms): 33 to 99 s each on 16 vCPUs (AMD EPYC, Intel Xeon).", "r²SCAN bands and permittivity of a strained layer in the DFT code, 2 runs (20 atoms): 78 to 143 s each on 16 vCPUs (AMD EPYC, Intel Xeon).", "r²SCAN, HSE06, dielectric-dependent hybrid and spin–orbit levels of a strained layer in the DFT code, 2 runs (20 atoms): 190 to 256 s each on 16 vCPUs (AMD EPYC, Intel Xeon).", "r²SCAN relaxation of the superlattice (120 atoms): 143 s on 16 vCPUs (AMD EPYC).", "r²SCAN levels of a strained layer in the DFT code, without and with spin–orbit coupling (20 atoms): 10 s on 32 vCPUs (AMD EPYC).", "dielectric-dependent hybrid levels of a strained layer in the DFT code, without and with spin–orbit coupling (20 atoms): 37 s on 32 vCPUs (Intel Xeon)."]}